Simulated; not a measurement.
{"formula": "YRhF6", "space_group": "R-3", "property": "electronic permittivity and Born charges", "method": {"name": "HSE06 perturbation theory, with the ions held, on the structure from r²SCAN", "program": "dft", "known_error": "In our tests of HSE06 on 19 crystals without moments, the electronic permittivity was typically 2% from the measured one, and at worst 35% too low."}, "notes": ["The indices and the reflectance, at normal incidence, hold well below the gap and above the vibrations, and the polarisability is by Clausius and Mossotti's relation. A single permittivity is a mean over directions, and the single index and the reflectance follow from the mean electronic permittivity. The principal indices are listed lowest first, and the birefringence is their spread.", "Tensors have x along a and y in the plane of a and b, and a Born tensor is that of the atom at its site's listed position, with a row for each direction of the field.", "The structure's stability wasn't tested in HSE06.", "The remaining notes are on the crystal's structure and ground state.", "In our tests on compounds of Rh, Ir, Pd, Pt or Au with oxygen or a halogen, the gap in r²SCAN was typically 30 to 50% narrower than HSE06's, which may itself be too wide."], "structure": {"cell": {"a": 5.273, "c": 14.603}, "sites": [["Y", "3a", 0, 0, 0], ["Rh", "3b", 0, 0, 0.5], ["F", "18f", 0.0213, 0.374, 0.2464]], "relaxed_in": "r²SCAN", "starting_structure": "a calculated one from the Alexandria database"}, "values": {"electronic_permittivity": 2.42, "refractive_index": 1.55, "principal_refractive_indices": [1.544, 1.544, 1.576], "birefringence": 0.032, "reflectance_below_the_gap": 0.047, "electronic_polarisability_Å3_per_formula_unit": 8.98, "electronic_permittivity_tensor": [[2.38, 0, 0], [0, 2.38, 0], [0, 0, 2.48]], "born_charges_e": [{"site": "Y", "mean": 4.05, "tensor": [[3.92, -0.54, 0], [0.54, 3.92, 0], [0, 0, 4.3]]}, {"site": "Rh", "mean": 2.91, "tensor": [[2.82, 0.24, 0], [-0.24, 2.82, 0], [0, 0, 3.09]]}, {"site": "F", "mean": -1.16, "tensor": [[-1.29, -0.43, 0.72], [-0.53, -0.95, 0.55], [0.75, 0.49, -1.23]]}]}, "ground_state": {"method": "r²SCAN", "program": "dft", "energy_above_hull_meV_per_atom": 67, "magnetic_order": "none"}, "run_times": {"this_property": ["HSE06 single point (8 atoms, 50 k-points): 8 s on 16 vCPUs (Intel Xeon).", "HSE06 DFPT permittivity and Born charges with their ground state (8 atoms, 50 k-points, further k-points of its own for the field's response): 21 s on 16 vCPUs (Intel Xeon).", "Together these used 7.7 vCPU-minutes."]}}